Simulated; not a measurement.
{"formula": "FeIr3", "space_group": "Pm-3m", "property": "thermal expansion", "method": {"name": "the quasi-harmonic approximation to first order (Grüneisen's relation), by finite displacements in r²SCAN", "program": "The DFT code for the forces and stresses, with our own scripts for the phonons and their sums", "known_error": "In our test of r²SCAN on 24 metals, mostly elements, the mean coefficient near 300 K was typically 10% from the measured one, and nine in ten were within 27%."}, "notes": ["The phonons are frozen waves at 6 special wavevectors, in supercells of up to 24 atoms, with the crystal pulled and pushed by up to 0.8%.", "The modes and the stiffness are kept as at 0 K, so above 300 K a real crystal's coefficient usually rises further than these do.", "The full quasi-harmonic approximation, which lets the crystal soften as it swells, is no surer than the first order. Here the full approximation takes each frequency as a straight line in the strain. In our test on seven cubic crystals, a fifth to a third of its rise over the first-order value came from that simplification.", "The listed modes are at the volume of 0 K, and their Grüneisen parameters are for pressure from all sides. A single mode's is less sure than a group's, above all at a low frequency.", "Left out are defects, melting and other changes of phase, and any anharmonicity beyond the modes' shift with strain.", "The spins are held in their order of 0 K at every temperature, so the change of volume as that order is lost, as in Invar, is left out too, as is their heat capacity.", "In our test of r²SCAN on magnetic metals, the mean coefficient was 1% too high for Fe, 18% too high for Co, 19% too low for Ni (against values from memory), and 2.4 times the measured one for Cr, which is near its Néel point.", "A mean coefficient is over the directions, and at one temperature unless a range is named. The bulk moduli are Reuss's bound. Those at 0 and 300 K are the static lattice's at those temperatures' volumes, so they have only the softening that comes from swelling. The modes are grouped by frequency, and their Grüneisen parameters are weighted by heat capacity. Those, the thermal pressures and any compliances are at the volume of 0 K with zero-point motion, and the mean coefficient is the thermal pressure over three times the modulus there.", "Wavevectors q are in the reciprocal axes of the conventional cell.", "The values leave out spin–orbit coupling.", "The remaining notes are on the crystal's structure and ground state.", "A real form can lie above another if it is made at high pressure or temperature. DFT can also misrank two forms, as r²SCAN puts rutile above anatase, and hcp Co above bcc.", "r²SCAN puts the magnetic metals Cr, Fe and Co too low in energy beside many of their compounds, so one that has been made can seem unstable, most of all where that element is among its competing phases.", "r²SCAN can give a metal moments that are too large, or that the real one lacks, and can choose the wrong order."], "caution": "The crystal's structure or ground state is in some doubt; see the notes after the results.", "structure": {"cell": {"a": 3.806}, "sites": [["Fe", "1a", 0, 0, 0], ["Ir", "3c", 0, 0.5, 0.5]], "relaxed_in": "r²SCAN", "starting_structure": "a calculated one from the Materials Project"}, "values": {"mean_linear_expansion_at_300_K_1e-6_per_K": 8.3, "mean_linear_expansion_by_temperature_1e-6_per_K": {"100 K": 5.9, "200 K": 7.8, "300 K": 8.3, "400 K": 8.5, "500 K": 8.6, "700 K": 8.7, "1000 K": 8.9, "1300 K": 9.0}, "mean_linear_expansion_from_300_to_1000_K_1e-6_per_K": 8.7, "fully_quasi_harmonic_expansion_at_300_K_1e-6_per_K": 8.7, "electrons_part_of_expansion_1e-6_per_K": 0.1, "mean_gruneisen_parameter_at_300_K": 2.53, "mean_frequency_by_third_of_the_modes_cm-1": {"lowest": 98, "middle": 141, "highest": 200}, "gruneisen_parameter_by_third_of_the_modes": {"lowest": 2.2, "middle": 2.8, "highest": 2.7}, "part_of_mean_expansion_by_third_of_the_modes_1e-6_per_K": {"lowest": 2.4, "middle": 2.9, "highest": 2.8}, "thermal_pressure_at_300_K_MPa_per_K": 7.5, "zero_point_swelling_percent_of_volume": 0.27, "volume_at_300_K_Å3_per_atom": 13.89, "density_at_300_K_g_per_cm3": 18.9, "static_bulk_modulus_GPa": 304, "bulk_modulus_at_0_K_GPa": 300, "bulk_modulus_at_300_K_GPa": 294, "heat_capacity_at_constant_pressure_at_300_K_J_per_K_mol_atoms": 25.0, "specific_heat_at_300_K_J_per_g_K": 0.158, "electrons_part_of_heat_capacity_J_per_K_mol_atoms": 0.7, "calculated_wavevectors": [{"at": "q = (1/6, 0, 0)", "percent_of_zone": 7.4, "modes_as_cm-1_and_gruneisen_parameter": [[46, 2.0], [46, 2.0], [70, 2.0], [112, 2.9], [112, 2.9], [119, 2.8], [160, 3.1], [160, 3.1], [164, 3.0], [182, 3.0], [182, 3.0], [197, 3.03]]}, {"at": "q = (1/3, 1/6, 0)", "percent_of_zone": 29.6, "modes_as_cm-1_and_gruneisen_parameter": [[77, 1.9], [89, 2.4], [108, 2.6], [119, 2.7], [122, 2.6], [134, 2.6], [155, 2.7], [158, 3.1], [175, 2.85], [196, 2.87], [202, 2.6], [219, 2.42]]}, {"at": "q = (1/3, 1/3, 1/6)", "percent_of_zone": 29.6, "modes_as_cm-1_and_gruneisen_parameter": [[81, 1.7], [91, 2.2], [107, 2.1], [127, 2.9], [132, 2.5], [139, 2.6], [144, 2.8], [148, 2.7], [194, 2.76], [195, 2.82], [199, 2.76], [218, 2.38]]}, {"at": "X", "percent_of_zone": 3.7, "modes_as_cm-1_and_gruneisen_parameter": [[91, 2.7], [91, 2.7], [114, 2.8], [114, 2.8], [127, 2.7], [153, 2.3], [160, 3.1], [160, 3.1], [176, 2.33], [181, 2.83], [181, 2.83], [226, 2.26]]}, {"at": "q = (1/2, 1/3, 0)", "percent_of_zone": 14.8, "modes_as_cm-1_and_gruneisen_parameter": [[83, 1.7], [118, 2.0], [121, 2.7], [122, 2.6], [133, 2.6], [134, 2.5], [150, 2.9], [154, 2.8], [189, 2.7], [205, 2.47], [211, 2.68], [216, 2.51]]}, {"at": "q = (1/2, 1/3, 1/3)", "percent_of_zone": 14.8, "modes_as_cm-1_and_gruneisen_parameter": [[85, 1.6], [90, 1.4], [93, 1.9], [108, 2.6], [124, 2.5], [131, 2.9], [133, 2.9], [140, 2.9], [191, 3.07], [211, 2.73], [211, 2.71], [215, 2.62]]}]}, "measured": ["Measured: density 19.3 g/cm³ (chengdeite, X-ray density)."], "ground_state": {"method": "r²SCAN", "program": "dft", "energy_above_hull_meV_per_atom": 31, "magnetic_order": "antiferromagnetic"}, "notes_on_the_results": {"notes": ["As a check, a set that samples the zone more coarsely (2 special wavevectors, in supercells of up to 32 atoms) gives a mean coefficient of 8.3 × 10⁻⁶/K and a mean Grüneisen parameter of 2.54, both at 300 K. Both sets were chosen by the learned potential PET-OMat, which gives 13.2 × 10⁻⁶/K for the mean coefficient at 300 K, on a structure that the potential relaxed and DFT didn't.", "In the coarser set of wavevectors, the Grüneisen parameters of the groups of modes differ by up to 0.02, and their mean frequencies by up to 1%.", "No mode at these wavevectors has a negative Grüneisen parameter.", "In DFT the crystal has no imaginary mode at the wavevectors that were calculated for these numbers, near the volume that zero-point motion gives it. The electrons are smeared by 0.25 eV, which can hide an instability that comes from states near the Fermi level. The crystal is stable throughout the zone in the learned potential PET-OMat, on a structure that the potential relaxed and DFT didn't.", "A separate calculation of its harmonic spectrum, by frozen waves, found no imaginary mode at its own wavevectors.", "The remaining notes are on the crystal's structure and ground state.", "Another structure of this formula, one from the Materials Project in space group I4/mmm, lies 16 meV per atom below the crystal.", "In its magnetic order, a distortion strains the crystal by up to 0.6%, which is averaged out in the structure that is given."]}, "run_times": {"this_property": ["The learned potential PET-OMat, relaxation, and quasi-harmonic phonons in supercells (4-atom unit cell): 21 s on 4 vCPUs (AMD EPYC).", "r²SCAN single point, 48 runs (spin-polarised): from 13 s (8 atoms, 1,210 k-points) to 1.8 min (32 atoms, 72 k-points) on 16 vCPUs (AMD EPYC), summing to 46 min.", "Together these used 12 vCPU-hours."]}}